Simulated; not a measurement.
{"formula": "C10H14N2O4", "space_group": "P-1", "property": "spin–orbit splittings at the band edges", "method": {"name": "r²SCAN with spin–orbit coupling", "program": "dft", "known_error": "In our tests on 11 semiconductors with no atom heavier than tellurium, r²SCAN's split-off energies were typically 5% under the measured ones (in Carrier and Wei, arXiv:cond-mat/0403409), while its gaps are usually too narrow, and its spin splittings have had only one test against measurement (Sakano et al., arXiv:1205.3005)."}, "notes": ["The bands, and so the gap, were made self-consistent with spin–orbit coupling, with no atom moved.", "The crystal has an inversion, which with time reversal keeps every level twofold, so no band's spins are split.", "Coordinates of k are in the reciprocal axes of the conventional cell."], "caution": "The crystal's structure or ground state is in some doubt; see the notes after the results.", "structure": {"cell": {"a": 5.109, "b": 9.676, "c": 10.401, "alpha": 74.38, "beta": 75.9, "gamma": 83.26}, "sites": [["C", "2i", 0.0274, 0.2776, 0.4164], ["C", "2i", 0.0835, 0.8121, 0.2874], ["C", "2i", 0.0919, 0.2965, 0.6412], ["C", "2i", 0.1489, 0.8318, 0.5153], ["C", "2i", 0.1541, 0.3441, 0.4866], ["C", "2i", 0.1828, 0.3451, 0.8457], ["C", "2i", 0.205, 0.8767, 0.3606], ["C", "2i", 0.3013, 0.4631, 0.8807], ["C", "2i", 0.4066, 0.816, 0.8715], ["C", "2i", 0.4548, 0.0448, 0.1591], ["H", "2i", 0.0328, 0.6572, 0.1074], ["H", "2i", 0.0681, 0.3116, 0.3057], ["H", "2i", 0.1248, 0.8453, 0.1769], ["H", "2i", 0.1645, 0.86, 0.7465], ["H", "2i", 0.2092, 0.5681, 0.8364], ["H", "2i", 0.249, 0.4467, 0.9918], ["H", "2i", 0.2799, 0.2411, 0.8874], ["H", "2i", 0.2729, 0.0662, 0.1175], ["H", "2i", 0.3444, 0.4416, 0.6319], ["H", "2i", 0.3643, 0.5029, 0.2605], ["H", "2i", 0.3893, 0.7626, 0.9799], ["H", "2i", 0.4528, 0.0148, 0.3722], ["H", "2i", 0.4069, 0.0306, 0.8904], ["H", "2i", 0.4676, 0.2564, 0.1866], ["O", "2i", 0.1426, 0.8374, 0.8467], ["O", "2i", 0.2639, 0.8981, 0.5727], ["O", "2i", 0.3154, 0.4427, 0.4314], ["O", "2i", 0.4133, 0.5382, 0.16], ["N", "2i", 0.2165, 0.3673, 0.6987], ["N", "2i", 0.3754, 0.9802, 0.3052]], "relaxed_in": "r²SCAN+rVV10", "starting_structure": "a measured one from the Crystallography Open Database"}, "values": {"r²SCAN_gap_without_the_coupling_eV": 1.43, "r²SCAN_gap_with_the_coupling_eV": 1.43, "valence_top_at": "zone-boundary point k = (0.5, 0, 0)", "conduction_bottom_at": "Γ", "valence_spin_splitting_meV": 0, "valence_spin_splitting_coefficient_α_eV_Å": 0, "conduction_spin_splitting_meV": 0, "conduction_spin_splitting_coefficient_α_eV_Å": 0}, "ground_state": {"method": "r²SCAN+rVV10", "program": "dft", "energy_above_hull_meV_per_atom": 196, "magnetic_order": "none"}, "notes_on_the_results": {"notes": ["Without the coupling, neither edge is a threefold level that lies clear of the other bands, so no split-off energy is given.", "The remaining notes are on the crystal's structure and ground state.", "Its volume ends 6% smaller than in the measured structure from which it began. The calculation leaves out thermal and zero-point expansion.", "Another structure of this formula, in space group P2_1/c, made of separate C₅H₇O₂N molecules, lies 63 meV per atom below the crystal.", "In our tests on crystals of molecules, so narrow a gap in r²SCAN+rVV10 was typically 25 to 40% narrower than HSE06's, which may itself be too narrow."]}, "run_times": {"this_property": ["r²SCAN single point, 2 runs (60 atoms): 10 s (20 k-points) and 35 s (96 k-points) on 16 vCPUs (Intel Xeon).", "r²SCAN single point with band energies, 2 runs (60 atoms, 20 k-points): 11 s (bands at 91 k-points) and 13 s (bands at 29 k-points) on 16 vCPUs.", "r²SCAN+SOC single point with band energies (60 atoms, 20 k-points, with a search for the band edges over many further k-points): 35 s on 16 vCPUs (Intel Xeon).", "Together these used 28 vCPU-minutes."]}}